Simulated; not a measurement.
{"formula": "La2NiCuZn4", "space_group": "Amm2", "property": "orbital make-up of the electronic states", "method": {"name": "r²SCAN, with Löwdin's projections of the states", "program": "our DFT code", "known_error": "In our tests on 61 crystals, our DFT code and VASP agreed within 0.05 eV on a centre and 1 point on a share nine times in ten, but another choice of orbitals often changes a share by 10 to 60% of itself, and typically moves a centre by 0.1 eV, or by 0.3 for an early metal's d and 0.7 for a metal's p."}, "notes": ["Our DFT code projects the states on free atoms' orbitals, made orthogonal by Löwdin's method, and our own script averages over energy, so counts and shares are approximate.", "A shell's centre is the mean energy of the middle 80% of its filled states, over all its element's atoms, and its marks are the means around their 10% and 90% points. Its count includes its share of the bonds, so a formally empty shell has one too.", "In our tests against measurement (in arXiv:1505.05245 and arXiv:2007.11150), r²SCAN put the d states of Zn and Cd 1.6 to 3.2 eV too high.", "Energies are from the Fermi level, and states are counted down to −12 eV, or −17 for La 5d and Zn 3d. A shell may have gaps between its marks, so its centre is a mean and needn't be a level. Weight in a distant band can pull a mark far out, and the centre too.", "Densities of states are of both spins, and are converged to about 5%, except beside narrow peaks and in dips. Those at the Fermi level are averaged over about 0.1 eV, so beside a steep edge they take in its tail.", "The d shell of La is wide enough to take in part of the neighbours' states, so its weight in the filled states and at the Fermi level can be too high.", "The f shell of La is empty in the free atom, so its count is mixed in from other states, and its weight in the filled states and at the Fermi level depends much on the projection."], "caution": "Some of these results are doubtful; see the notes after them.", "structure": {"cell": {"a": 7.239, "b": 4.229, "c": 9.771}, "sites": [["La", "2a", 0, 0, 0], ["La", "2b", 0.5, 0, 0.118], ["Ni", "2a", 0, 0, 0.2685], ["Cu", "2b", 0.5, 0, 0.8334], ["Zn", "4c", 0.1882, 0, 0.714], ["Zn", "4c", 0.3045, 0, 0.3989]], "relaxed_in": "r²SCAN", "starting_structure": "a calculated one from the Open Quantum Materials Database"}, "values": {"filled_shells": {"La 5d": {"electrons_per_atom": 2.9, "centre_eV": -2.41, "lower_mark_eV": -5.8, "upper_mark_eV": -0.4}, "La 4f": {"electrons_per_atom": 0.2, "centre_eV": -1.53, "lower_mark_eV": -4.5, "upper_mark_eV": -0.2}, "Ni 3d": {"electrons_per_atom": 9.0, "centre_eV": -1.87, "lower_mark_eV": -2.7, "upper_mark_eV": -1.1}, "Cu 3d": {"electrons_per_atom": 9.7, "centre_eV": -3.57, "lower_mark_eV": -4.2, "upper_mark_eV": -2.9}, "Zn 3d": {"electrons_per_atom": 9.9, "centre_eV": -7.36, "lower_mark_eV": -7.6, "upper_mark_eV": -7.1}}, "states_at_the_fermi_level_per_eV_per_atom": 0.35, "mean_states_per_eV_per_atom_in_ranges_from_the_fermi_level": {"−1.5 to 0 eV": 0.58, "−0.3 to 0 eV": 0.41, "0 to 0.3 eV": 0.38, "0 to 1.5 eV": 0.53}, "shares_at_the_fermi_level_percent": {"La 5d": 42, "Ni 3d": 10, "La 4f": 6, "Cu 3d": 2, "Zn 3d": 1, "the rest": 40}, "states_at_the_fermi_level_per_eV_per_atom_of_its_element": {"La 5d": 0.58, "La 4f": 0.089, "Ni 3d": 0.27, "Cu 3d": 0.042, "Zn 3d": 0.007}}, "ground_state": {"method": "r²SCAN", "program": "our DFT code", "energy_above_hull_meV_per_atom": 11, "magnetic_order": "none"}, "notes_on_the_results": {"notes": ["Within 1.5 eV of the Fermi level the density of states, per eV and atom and averaged over about 0.1 eV, is highest (0.81) at −1.40 eV. Within 1.5 eV of the Fermi level it is lowest (0.35) at the Fermi level.", "The rest of the states lies in shells that aren't named, such as most elements' outer s, or in no orbital, as between the atoms. At the Fermi level it is so large that the named shells are a poor description. Most metals' empty p shells aren't projected on, so their neighbours' counts and shares take in part of that weight."]}, "run_times": {"this_property": ["Our DFT code, r²SCAN single point with density of states (8 atoms, 405 k-points, 2,601-point k-mesh for the density of states): 47 s on 16 vCPUs (AMD EPYC)."]}}